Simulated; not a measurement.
{"material": "amorphous In₇₇Ga₂₃ oxide", "family": "amorphous oxide semiconductors", "design": {"base": "In", "second": "Ga", "second_percent": 23, "third": null, "third_percent": 0, "fourth": null, "fourth_percent": 0}, "nominal_atomic_percent": {"Ga": 9.2, "In": 30.8, "O": 60.0}, "method": "One cell of this glass, which learned potentials quenched from the melt and DFT then relaxed. One cell's values scatter about the glass's. Springs kept the hot anions from pairing. So fast a quench leaves more disorder than a real glass has, and the composition may really crystallise or unmix. VASP then calculated the cells in r²SCAN+rVV10 at one k-point, without spin. A cell counts as relaxed if no force is over 0.15 eV/Å. A learned potential proposes how the ions follow a strain or a field, and directions in which it slides are pinned. That can leave one cell's modulus a fifth too high. The moduli are Voigt's averages, an upper bound. Neighbours are counted within 1.32 times the cation's usual distance to its three nearest anions, and their means are over the cations. The mean bond length averages each kind of bond's median. The formation energy is from the elements' crystals and molecules, whose runs had their own cutoff and k-meshes, with no correction. The electrons' responses are plain r²SCAN's. ε∞ is from our DFT code, by perturbation theory on a 3×3×3 mesh, with the cells as VASP had relaxed them. The ions' part of κ is VASP's, with Born charges from a finite field at one k-point. The spectrum is VASP's, of independent electrons on a 3×3×3 mesh, with the empty bands raised by HSE06's shift. Tauc's line is fitted where α is 30,000 to 200,000 per cm, and no gap is given where it ends well below the cells' lowest transitions. The index is at 633 nm, from our DFT code's ε∞, with that spectrum's dispersion.", "check_against_measurements": {"summary": "Against measurements on dense films and bulk glasses of oxides and oxynitrides, this method's mean error, and its root-mean-square error in a change, were: density 1% low and 5% (45 cases); Young's modulus 18% low and 21% (29 cases); index 1% high and 3% (34 cases); dielectric constant κ 3% low and 37% (76 cases); Tauc gap 13% low and 23% (31 cases, and 1 with no value). Over amorphous materials of all sorts, they were 1% high and 2% for 50 bond lengths, and 1% high and 13% for 53 coordination numbers. No formation energy or thermal conductivity was compared. Those cases had ε∞ from VASP's finite field at one k-point, so the index and κ with our DFT code's ε∞ haven't been compared with measurements.", "properties": {"density": {"bar": "met", "least_change_taken_as_resolved": "12%"}, "Young's modulus": {"bar": "missed, with an error in a change of 21% (23% among films), against a bar of 11% and 64% for predicting no change", "least_change_taken_as_resolved": "26%"}, "refractive index": {"bar": "missed, with an error in a change of 4.1% among films, against a bar of 3.5% and 19% for predicting no change", "least_change_taken_as_resolved": "7%"}, "dielectric constant κ": {"bar": "missed, with an error in a change of 37% (45% among films), against a bar of 15% and 90% for predicting no change", "least_change_taken_as_resolved": "57%"}, "mean bond length": {"bar": "missed, with an error in a change of 2.7% among films, against a bar of 2% and 22% for predicting no change", "least_change_taken_as_resolved": "4%"}, "mean coordination number": {"bar": "missed, with an error in a change of 13% (15% among films), against a bar of 10% and 69% for predicting no change", "least_change_taken_as_resolved": "17%"}}}, "atoms_in_the_cell": {"Ga": 9, "In": 31, "O": 60}, "density_g_per_cm3": 6.709, "youngs_modulus_gpa": 111.402, "mean_coordination": 5.525, "mean_bond_length_angstrom": 2.135, "formation_energy_ev_per_atom": -1.815, "static_dielectric_constant": 17.279, "refractive_index": 2.19, "bulk_modulus_gpa": 104.767, "shear_modulus_gpa": 42.109, "electronic_dielectric_constant": 4.486, "hse06_gap_between_levels_at_gamma_ev": 2.165, "failures": [], "structure_from_the_learned_potential": {"cubic_cell_side_angstrom": 10.862, "positions_angstrom": {"Ga": [[0.231, 0.313, 10.033], [8.912, 7.764, 5.193], [2.397, 7.99, 3.612], [8.226, 10.431, 3.771], [8.763, 10.58, 0.996], [4.135, 8.336, 8.188], [8.533, 2.128, 5.728], [5.83, 4.62, 2.153], [7.25, 4.982, 10.048]], "In": [[2.855, 10.692, 5.364], [1.709, 8.606, 0.434], [7.735, 7.299, 2.065], [6.032, 2.483, 7.846], [8.874, 10.155, 7.253], [8.842, 2.017, 9.101], [0.855, 3.219, 10.384], [0.011, 9.564, 3.034], [2.454, 0.803, 1.869], [1.634, 6.025, 9.413], [10.608, 5.8, 2.022], [0.796, 2.244, 7.191], [5.926, 10.067, 5.516], [1.113, 8.005, 7.076], [3.526, 2.786, 5.36], [4.16, 3.178, 10.479], [6.271, 10.368, 9.479], [8.504, 2.618, 1.357], [5.747, 1.846, 3.364], [0.208, 2.417, 3.645], [4.891, 9.712, 2.381], [9.456, 7.869, 9.829], [5.237, 7.0, 4.541], [3.059, 0.268, 8.807], [0.918, 5.285, 5.444], [2.898, 4.562, 2.418], [6.913, 7.301, 7.578], [4.273, 5.233, 7.851], [4.876, 6.9, 0.24], [9.403, 4.963, 7.49], [8.293, 4.823, 4.353]], "O": [[2.478, 2.791, 0.952], [8.78, 0.901, 2.526], [9.95, 4.285, 5.504], [8.231, 6.096, 8.916], [9.257, 6.807, 0.728], [6.702, 5.769, 0.748], [2.882, 7.021, 10.857], [9.569, 9.471, 4.612], [5.662, 9.18, 7.366], [4.5, 0.833, 1.896], [1.099, 4.571, 3.355], [1.554, 9.514, 4.433], [2.703, 9.477, 7.361], [2.86, 9.347, 2.102], [7.889, 0.305, 5.647], [9.845, 8.349, 6.871], [4.367, 4.84, 0.986], [0.728, 5.108, 0.28], [9.587, 3.84, 2.647], [7.417, 2.89, 4.486], [8.303, 3.558, 10.384], [4.753, 0.965, 5.188], [1.962, 3.779, 6.266], [10.336, 1.671, 5.517], [10.485, 3.419, 8.524], [5.309, 6.451, 6.474], [8.211, 6.244, 6.161], [2.619, 1.232, 6.846], [0.456, 0.627, 2.35], [4.314, 8.992, 4.437], [7.085, 8.334, 4.896], [4.356, 9.555, 9.66], [6.6, 5.8, 3.371], [10.175, 0.475, 8.322], [3.593, 6.561, 3.233], [0.638, 7.948, 9.447], [5.931, 8.244, 1.428], [1.478, 1.627, 9.176], [2.854, 4.288, 9.216], [10.115, 9.776, 0.012], [10.172, 1.761, 0.02], [2.25, 1.74, 3.979], [6.437, 10.674, 3.468], [5.763, 4.146, 9.252], [7.908, 8.914, 8.814], [8.629, 9.22, 2.241], [9.227, 6.644, 3.61], [4.873, 3.615, 6.664], [4.733, 1.505, 9.316], [5.339, 6.954, 9.06], [2.922, 6.92, 7.899], [7.529, 0.525, 10.827], [8.076, 3.103, 7.291], [6.497, 2.983, 1.745], [7.259, 0.793, 8.156], [4.506, 3.673, 3.525], [0.839, 7.738, 2.28], [1.577, 7.152, 5.167], [1.891, 10.578, 10.681], [0.403, 5.975, 7.546]]}}, "structure_relaxed_by_dft": {"cubic_cell_side_angstrom": 10.841, "positions_angstrom": {"Ga": [[0.246, 0.304, 10.007], [8.909, 7.736, 5.201], [2.396, 7.978, 3.616], [8.21, 10.442, 3.786], [8.786, 10.587, 1.009], [4.116, 8.314, 8.182], [8.534, 2.154, 5.708], [5.807, 4.626, 2.152], [7.223, 4.989, 10.011]], "In": [[2.841, 10.669, 5.348], [1.688, 8.586, 0.446], [7.732, 7.298, 2.039], [6.013, 2.463, 7.814], [8.87, 10.136, 7.207], [8.816, 1.994, 9.088], [0.856, 3.216, 10.355], [10.839, 9.529, 3.054], [2.444, 0.808, 1.866], [1.628, 6.012, 9.393], [10.588, 5.789, 2.023], [0.796, 2.21, 7.176], [5.906, 10.067, 5.52], [1.119, 7.978, 7.049], [3.514, 2.786, 5.333], [4.158, 3.157, 10.472], [6.268, 10.331, 9.466], [8.471, 2.638, 1.342], [5.743, 1.851, 3.348], [0.191, 2.389, 3.623], [4.882, 9.708, 2.352], [9.437, 7.848, 9.78], [5.219, 6.994, 4.531], [3.066, 0.259, 8.801], [0.896, 5.246, 5.432], [2.877, 4.57, 2.386], [6.901, 7.301, 7.53], [4.263, 5.211, 7.832], [4.866, 6.904, 0.228], [9.375, 4.931, 7.487], [8.269, 4.824, 4.336]], "O": [[2.461, 2.787, 0.963], [8.759, 0.94, 2.545], [9.914, 4.214, 5.49], [8.216, 6.102, 8.888], [9.256, 6.805, 0.717], [6.695, 5.772, 0.748], [2.873, 7.016, 10.83], [9.541, 9.467, 4.647], [5.631, 9.191, 7.371], [4.495, 0.855, 1.878], [1.09, 4.544, 3.348], [1.515, 9.476, 4.473], [2.684, 9.455, 7.356], [2.848, 9.334, 2.123], [7.856, 0.331, 5.638], [9.827, 8.307, 6.879], [4.351, 4.841, 0.964], [0.745, 5.099, 0.299], [9.547, 3.866, 2.627], [7.397, 2.893, 4.455], [8.289, 3.564, 10.345], [4.751, 0.983, 5.174], [1.958, 3.759, 6.266], [10.327, 1.621, 5.498], [10.462, 3.393, 8.51], [5.289, 6.437, 6.455], [8.196, 6.191, 6.142], [2.635, 1.223, 6.84], [0.445, 0.604, 2.348], [4.294, 8.984, 4.441], [7.066, 8.312, 4.982], [4.348, 9.521, 9.676], [6.592, 5.825, 3.36], [10.176, 0.466, 8.286], [3.606, 6.561, 3.191], [0.644, 7.942, 9.415], [5.946, 8.269, 1.382], [1.492, 1.621, 9.165], [2.842, 4.266, 9.209], [10.105, 9.739, 0.005], [10.147, 1.743, 0.031], [2.238, 1.714, 3.973], [6.415, 10.643, 3.46], [5.743, 4.126, 9.223], [7.89, 8.903, 8.779], [8.624, 9.217, 2.26], [9.233, 6.643, 3.613], [4.867, 3.608, 6.633], [4.735, 1.488, 9.298], [5.344, 6.933, 9.031], [2.912, 6.889, 7.879], [7.529, 0.528, 10.806], [8.049, 3.098, 7.282], [6.465, 2.983, 1.714], [7.248, 0.779, 8.137], [4.492, 3.691, 3.51], [0.835, 7.715, 2.284], [1.603, 7.099, 5.157], [1.908, 10.555, 10.678], [0.39, 5.949, 7.524]]}}, "run_times": ["r²SCAN response to a field in our DFT code, 4 runs (100 atoms): 26 to 28 s each on one H100."]}